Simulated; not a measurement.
{"formula": "Ba3ScIr2O9", "space_group": "P-3m1", "property": "plasma frequency and Fermi velocity", "method": {"name": "r²SCAN", "program": "The DFT code and BoltzTraP2 26.3.1", "known_error": "In our tests on 28 metals, its plasma frequencies missed the measured ones by 13% in the median and were mostly too high, most of all in the magnets Fe and FeSn, at 1.7 and 2.6 times the measured."}, "notes": ["BoltzTraP2 interpolated the bands from 2206 irreducible k-points. The sums over the Fermi surface are at 300 K, without spin–orbit coupling. The plasma frequency is Drude's, unscreened. All electrons are taken to have one mean free path λ, which isn't calculated. Correlations that make electrons heavier are left out.", "These are the figures of the magnetic order that is given, and can change much with that order.", "The remaining notes are on the crystal's structure and ground state.", "Without a U, r²SCAN can turn an insulating oxide or halide with moments into a metal.", "The magnetic orders were compared without spin–orbit coupling, which is strong on Ir, and can change which is lowest.", "r²SCAN can give a metal moments that are too large, or that the real one lacks, and can choose the wrong order."], "caution": "Some of these results are doubtful; see the notes after them.", "structure": {"cell": {"a": 5.736, "c": 7.021}, "sites": [["Ba", "1a", 0, 0, 0], ["Ba", "2d", "1/3", "2/3", 0.3333], ["Sc", "1b", 0, 0, 0.5], ["Ir", "2d", "1/3", "2/3", 0.8358], ["O", "3e", 0.5, 0, 0], ["O", "6i", 0.1721, 0.8279, 0.6727]], "relaxed_in": "r²SCAN", "starting_structure": "a calculated one from the Alexandria database"}, "values": {"plasma_frequency_eV": 1.24, "rms_fermi_velocity_1e5_m_per_s": 1.94, "resistivity_times_mean_free_path_1e-16_ohm_m2": 67.8, "lowest_plasma_frequency_eV": 1.06, "highest_plasma_frequency_eV": 1.32, "resistivity_times_mean_free_path_along_best_axis_1e-16_ohm_m2": 63.7, "resistivity_times_mean_free_path_along_worst_axis_1e-16_ohm_m2": 77.7, "spin_polarisation_of_current_percent": -100}, "ground_state": {"method": "r²SCAN", "program": "dft", "energy_above_hull_meV_per_atom": 19, "magnetic_order": "ferromagnetic"}, "notes_on_the_results": {"notes": ["The plasma frequency is 1.32 eV in the ab plane and 1.06 along c, with a root mean square of 1.24.", "The resistivity times λ is 63.7 × 10⁻¹⁶ Ω m² in the ab plane and 77.7 along c, with a harmonic mean of 67.8.", "The mean plasma frequency is 0.00 eV for the majority spin and 1.24 eV for the minority spin, which add in squares. In these sums the two spins have 0.00 and 0.21 states per eV and atom. With one relaxation time, the current's spin polarisation is 100%, in favour of the minority spin.", "In this method it has few carriers, whose number rests on a slight overlap of the bands, so these figures are only rough.", "The remaining notes are on the crystal's structure and ground state.", "The Ir ions lie on a symmetry axis and, by a rough count from the net moment, may have their d level partly filled, and no run started from a Jahn–Teller distortion that alternates from ion to ion. So r²SCAN could have missed a gap that needs such a distortion, or an order of the orbitals or charges.", "Spin–orbit coupling takes the ground state's density of states at the Fermi level from 0.22 to 0.29 per eV per atom."]}, "run_times": {"this_property": ["r²SCAN single point with band energies, 13 runs (15 atoms, 576 k-points, spin-polarised): from 23 s (bands at 55 k-points) to 42 s (bands at 320 k-points) on 16 vCPUs (AMD EPYC), summing to 7.5 min.", "BoltzTraP2, band interpolation and Boltzmann transport, 5 runs (15 atoms, 9 bands): from 3 s (55 irreducible k-points) to 44 s (2,206 irreducible k-points) on 4 vCPUs (AMD EPYC), summing to 61 s.", "Together these used 2.1 vCPU-hours."]}}